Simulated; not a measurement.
{"film": "amorphous InGaZnO₄", "defect": "one H in an oxygen vacancy", "method": "Plane-wave PAW DFT in VASP 6.6.1, with the potentials In_d, Ga_d_GW, Zn, O and H, at 450 eV, in a periodic amorphous cell of about 72 metal atoms, made self-consistent at the one k-point (¼, ¼, ¼). Each run begins with a rough one in PBEsol, which in a charged cell gives a BRMIX warning, as it starts from neutral atoms. Every run is a single point at a structure that r²SCAN relaxed in our DFT code, in a cell that a learned potential had quenched. A defect's structure is a minimum from a search about one site. It needn't be the lowest there, nor its charge the stable one. The cell has one defect for about 100 O, and a uniform background cancels any charge. Its O are matched to the perfect film's by the least movement, which also names any vacant site, and a distance from the defect is from the nearest of that site and its H. r²SCAN and LAK are meta-GGAs, and HSE06 is a screened hybrid. A hyperfine coupling, as ESR or ENDOR sees it, is between the cell's one unpaired electron and a nucleus, with the atoms at rest, scalar relativity and no spin–orbit coupling. It has an isotropic (Fermi contact) part and a dipolar one, and its principal values include both. The core's polarisation is included for O, and left out for the metals. The nuclear g-factors are 5.586 for ¹H, −0.758 for ¹⁷O, 1.231 for ¹¹⁵In, 1.344 for ⁶⁹Ga and 0.350 for ⁶⁷Zn, from PySCF's table. An atom's spin is that within its own sphere, so the atoms' spins add up to less than one, and H's small sphere holds only about 37% of a neutral H atom's. The spread is the share of the atoms over which the spin lies, by the participation ratio of their spins' sizes. The pattern's standard deviation is that in field of all the ESR lines together, resolved splittings included, from the couplings of all the cell's In, Ga and H, taken as those isotopes, over all directions, at a g of 2 and in a much greater field. It isn't one line's width, and where one nucleus gives most of it, ESR may see separate lines. In, Ga and Zn count as bonded to O within 2.65, 2.35 and 2.5 Å, and to H within 2.45, 2.2 and 2.25, and H to O within 1.3.", "film's_making": "The film is modelled by 8 cubic, periodic and stoichiometric cells of 168 atoms, with no surface and no hydrogen of their own. A learned potential cooled each from a melt, at 10 K/ps from 1,900 to 700 K, at no pressure. r²SCAN relaxed the cells to zero pressure, though a cube keeps a shear stress of about 1 GPa, and aged them: it put a vacancy (neutral, and +2) or a proton at each O, or a hydride beside each metal atom, relaxed, undid that and relaxed again, and kept any form that was over 0.04 eV lower with no O–O or metal–metal bond. A wider search can still find lower ones. A sputtered or ALD film isn't made so, and its structure may differ.", "known_errors": "Such a form is almost never the stable one, and many sites have none. Of about 2,100, 99% lay over the mean of the two neighbouring charges in HSE06, and a neutral H atom by 1.7 to 3.2 eV. In eight small radicals in r²SCAN, each element's largest principal values were on average within 3% of those of PySCF with all electrons. In another, whose spin lies in a p orbital of O, r²SCAN's isotropic part there was 50% too large, and HSE06's 4%. At a Zn with spin in its d shell, the core's term that is left out can exceed the isotropic coupling. In six defects' cells in r²SCAN, four k-points moved the largest isotropic coupling by at most 3%, though in three the gap closed, so a larger cell, which wasn't tried, might not hold the electron so. LAK's and HSE06's values are at r²SCAN's structure, and would differ at their own. No second code has repeated a film.", "lab_check": "Against the largest principal values at ten nuclei, of interstitial Zn in ZnSe, H in CaF₂, muonium in MgO and the radicals ZnH, GaO and InO, HSE06's median miss was 5%, with eight within 30%, which passes our bars of 15% and three quarters. r²SCAN's was 5%, and LAK's 6%. But the only Ga and In among them, in GaO and InO, were 46 and 68% too small in HSE06, 30 and 44% in r²SCAN, and 10 and 12% in LAK. We found no measured coupling of a vacancy, or in a film.", "series": "Hyperfine couplings: single H atoms in oxygen vacancies in amorphous InGaZnO₄", "cell": {"name": "cell 7, site 117, from a later search", "atoms_with_no_defect": "In24 Ga24 Zn24 O96", "side_Å": 12.85, "film's_density_g/cm³": 5.84}, "charge": "0", "hydrogen_is": "H on metal", "metals_about_the_vacant_site_in_the_perfect_film": "InGaZn", "atoms_within_4_Å_of_the_defect_or_described_below,_by_their_numbers_in_this_cell,_xyz_in_Å": "the vacant site: -0.75 0.70 -2.55; H 167: 0.00 0.00 0.00; Zn 68: 1.46 -0.72 -0.82; In 2: -1.23 1.24 -0.68; Zn 63: 0.88 1.60 -3.48; Ga 42: -0.53 -0.96 1.99; Zn 64: -1.23 -1.19 -3.82; O 155: 1.55 0.04 -2.57; O 133: -0.87 -2.22 0.69; O 159: -2.77 2.48 -2.45; O 82: 2.71 -0.02 0.42; O 122: -1.93 0.18 -4.99; O 88: 0.72 0.19 2.68; O 112: -0.09 3.30 -3.79; O 89: -1.98 -1.98 -2.26; Ga 37: 2.31 0.81 1.97; O 87: -1.71 2.55 0.92; In 4: -3.53 1.27 -4.09; O 131: 0.37 3.14 -0.71; Zn 69: -0.80 -2.96 -1.08; O 154: 1.17 -2.61 -1.53; O 103: -2.12 -0.15 2.59; O 96: -3.31 0.48 -0.20; O 80: 0.87 1.14 -5.54; Ga 30: -1.90 3.84 -3.46; O 123: 0.21 -1.91 -4.87; Zn 56: -1.05 1.60 -6.10; O 145: -2.38 2.76 -5.22; In 6: -3.75 -1.31 -1.33; O 146: 1.99 2.62 2.07; Zn 61: -4.27 1.81 -1.29; O 104: -4.64 0.22 -2.56; O 79: -0.24 -2.45 3.14; In 9: -4.69 0.03 1.40; In 1: -2.23 2.01 2.90", "about_this_form": ["This form is a minimum in r²SCAN, but not in HSE06. Relaxing it in HSE06 in our DFT code led to another structure, with a move of 0.8 Å and a formation energy about 0.1 eV lower. All values here, HSE06's included, are at r²SCAN's structure.", "In r²SCAN this form's highest filled level lies over the conduction edge or within 0.3 eV of it, so in a larger cell the band may take its electrons."], "electrons": "one more than O²⁻, OH⁻, H⁻ and H₂ need", "spin's_spread": {"r²SCAN": 0.049, "LAK": 0.043, "HSE06": 0.035}, "atom_with_the_most_spin_in_its_sphere": {"r²SCAN": "In 2", "LAK": "In 2", "HSE06": "In 2"}, "nuclei,_which_are_any_H_and_the_atoms_with_the_most_spin_or_contact_density": [{"nucleus": "¹H of atom 167", "neighbours_(and_how_many_O_each_metal_has)": "Zn at 1.82 Å (3 O), In at 1.88 Å (3 O); nearest O at 2.48 and 2.75 Å", "spin_in_s,_p_and_d": {"r²SCAN": "0.041 0.001 0.000", "LAK": "0.040 0.001 0.000", "HSE06": "0.041 0.001 0.000"}, "isotropic_coupling_MHz": {"r²SCAN": 164, "LAK": 157, "HSE06": 159}, "principal_values_MHz": {"r²SCAN": [161, 163, 168], "LAK": [153, 156, 161], "HSE06": [155, 157, 163]}}, {"nucleus": "¹¹⁵In of atom 2", "neighbours": "O at 2.12, 2.26 and 2.49 Å; H at 1.88 Å; nearest metal Ga at 2.87 Å", "from_the_defect_Å": 1.88, "in_the_perfect_film": "O at 2.04, 2.11, 2.11, 2.19 and 2.60 Å; nearest metal Ga at 2.95 Å", "moved_from_there_Å": 0.14, "spin_in_s,_p_and_d": {"r²SCAN": "0.143 0.059 -0.001", "LAK": "0.161 0.067 -0.005", "HSE06": "0.181 0.062 0.001"}, "isotropic_coupling_MHz": {"r²SCAN": 4629, "LAK": 5133, "HSE06": 5292}, "principal_values_MHz": {"r²SCAN": [4565, 4572, 4750], "LAK": [5058, 5068, 5274], "HSE06": [5220, 5227, 5427]}}, {"nucleus": "¹⁷O of atom 159", "neighbours_(and_how_many_O_each_metal_has)": "Ga at 1.91 Å (5 O), Zn at 2.01 Å (4 O), In at 2.18 Å (6 O)", "from_the_defect_Å": 2.69, "in_the_perfect_film": "Ga at 1.86 Å (5 O), Zn at 1.95 Å (4 O), In at 2.16 Å (6 O)", "moved_from_there_Å": 0.29, "spin_in_s,_p_and_d": {"r²SCAN": "0.010 0.038 0.000", "LAK": "0.010 0.045 0.000", "HSE06": "0.011 0.039 0.000"}, "isotropic_coupling_MHz": {"r²SCAN": -93, "LAK": -96, "HSE06": -99}, "principal_values_MHz": {"r²SCAN": [-86, -86, -108], "LAK": [-87, -88, -111], "HSE06": [-91, -91, -116]}}, {"nucleus": "¹⁷O of atom 131", "neighbours_(and_how_many_O_each_metal_has)": "Ga at 1.94 Å (5 O), Zn at 2.14 Å (5 O), In at 2.17 Å (5 O), In at 2.49 Å (3 O)", "from_the_defect_Å": 3.24, "in_the_perfect_film": "Ga at 1.91 Å (5 O), Zn at 2.11 Å (5 O), In at 2.21 Å (5 O), In at 2.60 Å (5 O)", "moved_from_there_Å": 0.09, "spin_in_s,_p_and_d": {"r²SCAN": "0.004 0.031 0.000", "LAK": "0.005 0.035 0.000", "HSE06": "0.005 0.032 0.000"}, "isotropic_coupling_MHz": {"r²SCAN": -38.7, "LAK": -41.5, "HSE06": -42.3}, "principal_values_MHz": {"r²SCAN": [-32.3, -32.6, -51.3], "LAK": [-34.9, -35.2, -54.3], "HSE06": [-35.5, -35.7, -55.5]}}, {"nucleus": "⁶⁷Zn of atom 68", "neighbours": "O at 1.89, 1.91 and 2.05 Å; H at 1.82 Å; nearest metal Zn at 3.17 Å", "from_the_defect_Å": 1.82, "in_the_perfect_film": "O at 1.93, 1.94, 2.01 and 2.05 Å; nearest metal Zn at 3.09 Å", "moved_from_there_Å": 0.19, "spin_in_s,_p_and_d": {"r²SCAN": "0.002 0.009 0.004", "LAK": "0.002 0.009 0.004", "HSE06": "0.003 0.010 0.003"}, "isotropic_coupling_MHz": {"r²SCAN": 8.5, "LAK": 8.9, "HSE06": 11.2}, "principal_values_MHz": {"r²SCAN": [6.0, 6.8, 12.6], "LAK": [6.4, 7.2, 13.0], "HSE06": [8.8, 9.5, 15.4]}}, {"nucleus": "¹¹⁵In of atom 9", "neighbours": "O at 2.13, 2.14, 2.15, 2.16 and 2.25 Å; nearest metal In at 3.18 Å", "from_the_defect_Å": 4.89, "in_the_perfect_film": "O at 2.11, 2.13, 2.13, 2.16 and 2.26 Å; nearest metal In at 3.21 Å", "moved_from_there_Å": 0.08, "spin_in_s,_p_and_d": {"r²SCAN": "0.010 0.003 0.001", "LAK": "0.009 0.003 0.000", "HSE06": "0.009 0.003 0.001"}, "isotropic_coupling_MHz": {"r²SCAN": 306, "LAK": 246, "HSE06": 263}, "principal_values_MHz": {"r²SCAN": [302, 302, 312], "LAK": [242, 242, 253], "HSE06": [259, 259, 271]}}, {"nucleus": "¹¹⁵In of atom 1", "neighbours": "O at 2.11, 2.12, 2.19, 2.19 and 2.30 Å; nearest metal Zn at 3.09 Å", "from_the_defect_Å": 4.18, "in_the_perfect_film": "O at 2.11, 2.16, 2.17, 2.19 and 2.30 Å; nearest metal Zn at 3.09 Å", "moved_from_there_Å": 0.03, "spin_in_s,_p_and_d": {"r²SCAN": "0.005 0.001 0.000", "LAK": "0.004 0.001 0.000", "HSE06": "0.004 0.001 0.000"}, "isotropic_coupling_MHz": {"r²SCAN": 149, "LAK": 107, "HSE06": 111}, "principal_values_MHz": {"r²SCAN": [148, 149, 151], "LAK": [105, 106, 108], "HSE06": [110, 110, 113]}}, {"nucleus": "¹¹⁵In of atom 4", "neighbours": "O at 2.14, 2.15, 2.16, 2.18, 2.19 and 2.20 Å; nearest metal Zn at 2.95 Å", "from_the_defect_Å": 3.23, "in_the_perfect_film": "O at 2.13, 2.16, 2.16, 2.18, 2.19 and 2.20 Å; nearest metal Zn at 2.93 Å", "moved_from_there_Å": 0.06, "spin_in_s,_p_and_d": {"r²SCAN": "0.004 0.000 0.000", "LAK": "0.003 0.000 0.000", "HSE06": "0.004 0.000 0.000"}, "isotropic_coupling_MHz": {"r²SCAN": 117, "LAK": 90, "HSE06": 100}, "principal_values_MHz": {"r²SCAN": [116, 117, 119], "LAK": [89, 90, 91], "HSE06": [99, 99, 102]}}], "ESR_pattern's_standard_deviation_mT": {"whole": {"r²SCAN": 476.9, "LAK": 527.8, "HSE06": 544.1}, "without_the_nucleus_that_adds_most": {"r²SCAN": 41.8, "LAK": 32.3, "HSE06": 34.0}}, "run_times": ["r²SCAN single point with spin, and hyperfine couplings, in VASP (168 atoms): 1,564 s on 16 vCPUs (AMD EPYC).", "LAK single point with spin, and hyperfine couplings, in VASP (168 atoms): 2,084 s on 16 vCPUs (Intel Xeon).", "HSE06 single point with spin, and hyperfine couplings, in VASP (168 atoms): 4,138 s on 32 vCPUs (AMD EPYC)."]}